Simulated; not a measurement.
{"material": "amorphous Ti₅₀Zr₃₁B₁₉", "family": "amorphous metals", "design": {"base": "Ti", "second": "Zr", "second_percent": 31, "third": "B", "third_percent": 19, "fourth": null, "fourth_percent": 0}, "nominal_atomic_percent": {"B": 19.0, "Ti": 50.0, "Zr": 31.0}, "method": "One cell of this glass, which learned potentials quenched from the melt and DFT then relaxed. One cell's values scatter about the glass's. So fast a quench leaves more disorder than a real glass has, and the composition may really crystallise or unmix. VASP then calculated the cells in r²SCAN at one k-point, without spin. A cell counts as relaxed if no force is over 0.15 eV/Å. For the moduli, our DFT code relaxed the atoms of this cell further, to a tolerance of 0.01 eV/Å, in r²SCAN at one k-point, at VASP's volume and with spin treated as in VASP. Atoms moved by up to 0.82 Å, so the moduli are of a slightly different structure from the other values'. Our DFT code then relaxed the atoms again under each of six strains, at ±1%. A cell gives no moduli if an atom then moves by over 0.15 Å. One k-point is coarse for a metal, so a finer mesh could move the moduli either way. The moduli are Voigt's averages, an upper bound. Neighbours are counted within the mean of their solid-angle shells (but within 0.4 Å of the sum of their covalent radii for a pair of B or P with B, Si, P or Ge), and their means are over the atoms. The mean bond length averages each kind of bond's median. The formation energy is from the elements' crystals and molecules, whose runs had their own cutoff and k-meshes, with no correction.", "check_against_measurements": {"summary": "Against measurements on amorphous metals, this method's mean error, and its root-mean-square error in a change, were: density 3% high and 9% (31 cases); Young's modulus 9% low and 17% (58 cases, and 2 with no value). Over amorphous materials of all sorts, they were 1% high and 2% for 50 bond lengths, and 1% high and 13% for 53 coordination numbers. No formation energy or thermal conductivity was compared. Magnetisations were compared almost only for alloys rich in Fe, Co and Ni. The spins start parallel, so a dilute alloy can keep a moment here and really be no ferromagnet, as Co₄₅Y₅₅ did, with 0.12 T. Moduli for which DFT relaxed the atoms under strain, as here, weren't compared with measurements. In those that were, a learned potential proposed how the atoms shift, which relaxes them less fully, and so gives stiffer values. So this record's method is probably further below measured moduli, on average, than that comparison shows.", "properties": {"density": {"bar": "missed, with an error in a change of 9%, against a bar of 5.5% and 80% for predicting no change", "least_change_taken_as_resolved": "10%"}, "Young's modulus": {"bar": "unchecked", "least_change_taken_as_resolved": "22%"}}}, "atoms_in_the_cell": {"B": 18, "Ti": 48, "Zr": 30}, "density_g_per_cm3": 5.335, "youngs_modulus_gpa": 90.171, "mean_coordination": 11.562, "mean_bond_length_angstrom": 2.853, "formation_energy_ev_per_atom": -0.089, "bulk_modulus_gpa": 108.728, "shear_modulus_gpa": 33.108, "failures": [], "structure_from_the_learned_potential": {"cubic_cell_side_angstrom": 11.799, "positions_angstrom": {"B": [[3.168, 7.576, 9.768], [9.231, 9.939, 6.621], [2.371, 10.409, 10.783], [2.154, 2.973, 8.654], [8.838, 9.789, 9.756], [1.355, 11.498, 11.689], [7.827, 8.503, 9.201], [1.084, 4.224, 0.921], [8.579, 5.812, 7.183], [11.276, 6.827, 3.326], [0.894, 7.232, 2.368], [9.396, 1.219, 0.495], [1.994, 8.779, 10.382], [1.849, 11.676, 4.87], [3.126, 0.032, 7.969], [3.955, 7.899, 5.044], [4.65, 11.502, 7.362], [5.263, 7.228, 6.065]], "Ti": [[10.638, 6.306, 10.618], [4.005, 8.729, 11.644], [8.34, 0.751, 9.607], [6.525, 1.125, 6.818], [3.943, 2.242, 7.597], [2.11, 0.926, 9.811], [3.36, 4.598, 1.174], [7.43, 10.381, 7.983], [10.944, 3.119, 5.645], [11.061, 5.587, 1.258], [4.857, 6.107, 11.131], [6.353, 1.014, 3.537], [11.551, 9.5, 10.802], [10.355, 11.086, 8.577], [1.567, 7.531, 4.647], [7.719, 5.286, 5.026], [11.17, 0.892, 10.801], [6.477, 2.957, 9.081], [8.316, 5.55, 0.703], [8.062, 2.932, 1.975], [8.422, 3.566, 7.153], [5.212, 9.541, 6.294], [9.23, 10.813, 11.694], [8.9, 8.046, 11.34], [4.071, 0.509, 5.304], [2.074, 0.264, 2.637], [11.674, 0.868, 4.156], [10.832, 8.423, 1.531], [3.753, 9.817, 8.987], [5.448, 3.014, 5.116], [10.458, 2.111, 8.336], [1.793, 1.964, 0.67], [9.895, 4.549, 3.42], [8.15, 9.284, 1.932], [3.688, 2.85, 10.619], [11.417, 11.315, 1.439], [0.67, 10.011, 3.61], [6.207, 7.485, 1.153], [9.506, 0.373, 6.208], [8.687, 6.927, 3.047], [2.242, 2.397, 4.547], [1.207, 10.415, 8.678], [6.029, 7.782, 3.918], [3.717, 0.026, 0.25], [2.692, 10.133, 6.419], [3.432, 7.178, 2.426], [3.279, 7.405, 7.123], [8.297, 2.38, 4.705]], "Zr": [[0.965, 7.432, 8.519], [5.607, 10.378, 1.945], [4.329, 2.246, 2.252], [10.716, 4.961, 8.279], [6.04, 4.954, 2.675], [0.69, 3.772, 10.435], [5.553, 7.794, 8.8], [1.811, 9.391, 1.2], [6.612, 9.773, 10.93], [7.778, 5.908, 9.538], [9.903, 9.108, 4.364], [9.949, 8.13, 8.277], [11.078, 2.596, 1.735], [11.76, 9.908, 6.261], [1.619, 4.406, 6.641], [1.146, 4.864, 3.282], [6.189, 3.668, 0.003], [3.894, 5.45, 4.781], [3.218, 5.177, 9.022], [10.583, 6.225, 5.66], [7.671, 7.878, 6.452], [1.123, 1.107, 6.962], [3.578, 9.893, 3.749], [5.857, 5.08, 7.227], [5.29, 0.462, 9.576], [9.254, 3.313, 10.85], [7.345, 10.521, 4.875], [1.718, 6.601, 11.703], [6.893, 0.846, 0.432], [9.077, 0.232, 2.837]]}}, "structure_relaxed_by_dft": {"cubic_cell_side_angstrom": 11.763, "positions_angstrom": {"B": [[3.135, 7.531, 9.736], [9.172, 9.973, 6.584], [2.21, 10.368, 10.73], [2.112, 2.954, 8.674], [8.735, 9.787, 9.69], [1.315, 11.462, 11.723], [7.743, 8.505, 9.102], [1.171, 4.108, 1.05], [8.658, 5.839, 7.171], [11.264, 6.957, 3.372], [0.91, 7.287, 2.393], [9.379, 1.244, 0.578], [1.979, 8.726, 10.311], [1.782, 11.598, 4.829], [3.123, 0.02, 7.91], [3.977, 7.835, 4.908], [4.701, 11.393, 7.413], [5.266, 7.217, 5.971]], "Ti": [[10.64, 6.36, 10.594], [3.944, 8.675, 11.623], [8.382, 0.791, 9.517], [6.472, 1.107, 6.785], [3.92, 2.225, 7.595], [2.066, 0.873, 9.783], [3.41, 4.672, 1.164], [7.35, 10.398, 7.919], [10.939, 3.126, 5.658], [11.053, 5.461, 1.292], [4.841, 6.216, 10.999], [6.236, 1.002, 3.614], [11.559, 9.552, 10.746], [10.328, 11.058, 8.522], [1.601, 7.538, 4.69], [7.759, 5.3, 5.053], [11.163, 0.864, 10.809], [6.435, 2.927, 9.038], [8.356, 5.546, 0.622], [8.092, 2.94, 1.972], [8.46, 3.578, 7.147], [5.226, 9.548, 6.1], [9.143, 10.841, 11.608], [8.888, 8.082, 11.276], [3.987, 0.481, 5.429], [1.964, 0.217, 2.563], [11.576, 0.794, 4.235], [10.834, 8.295, 1.436], [3.692, 9.837, 9.063], [5.417, 2.972, 5.105], [10.555, 2.176, 8.394], [1.743, 1.884, 0.647], [9.865, 4.485, 3.48], [8.137, 9.266, 1.928], [3.702, 2.787, 10.674], [11.239, 11.204, 1.461], [0.632, 9.847, 3.559], [6.213, 7.353, 1.182], [9.381, 0.498, 6.324], [8.717, 6.854, 2.969], [2.183, 2.305, 4.403], [1.162, 10.307, 8.56], [6.097, 7.883, 3.874], [3.714, 11.699, 0.167], [2.703, 10.009, 6.466], [3.422, 7.185, 2.46], [3.261, 7.245, 7.041], [8.266, 2.43, 4.704]], "Zr": [[0.975, 7.366, 8.46], [5.591, 10.312, 1.928], [4.335, 2.187, 2.099], [10.765, 4.948, 8.264], [6.072, 4.826, 2.743], [0.701, 3.768, 10.502], [5.485, 7.856, 8.589], [1.809, 9.371, 1.196], [6.534, 9.642, 10.91], [7.707, 5.98, 9.481], [9.87, 9.035, 4.301], [9.924, 8.144, 8.228], [11.067, 2.551, 1.839], [11.648, 9.962, 6.197], [1.688, 4.344, 6.624], [1.152, 4.96, 3.331], [6.164, 3.762, 11.749], [3.921, 5.408, 4.726], [3.254, 5.112, 9.03], [10.628, 6.222, 5.688], [7.641, 7.889, 6.396], [1.136, 1.093, 6.944], [3.497, 9.945, 3.777], [5.834, 5.045, 7.142], [5.314, 0.47, 9.593], [9.282, 3.29, 10.849], [7.409, 10.542, 4.837], [1.682, 6.617, 11.707], [6.85, 0.901, 0.459], [8.976, 0.281, 2.876]]}}, "run_times": ["tight r²SCAN relaxation in our DFT code, 6 runs (96 to 104 atoms): 31 to 222 s each on 16 vCPUs (AMD EPYC, Intel Xeon).", "r²SCAN relaxations in our DFT code at a strain of each sign, 23 runs (96 to 104 atoms): 60 to 239 s each on 16 vCPUs (AMD EPYC, Intel Xeon)."]}